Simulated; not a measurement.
{"formula": "Nb2CrFe", "space_group": "P4/mmm", "property": "magnetic ordering temperature, exchange couplings and magnons", "method": {"name": "r²SCAN linear response, with a classical Monte Carlo", "program": "The DFT code and UppASD 6.0.2"}, "notes": ["The spins are turned slightly, with all the electrons free to relax, and the energy is mapped on E = −Σ J e·e over pairs of unit vectors, so a positive J favours parallel spins.", "The Curie–Weiss temperature is much rougher than an ordering temperature, and can have the wrong sign where couplings compete.", "A coupling's neighbours are the number of such pairs that an atom of its first site has, on average.", "The remaining notes are on the crystal's structure and ground state.", "r²SCAN puts the magnetic metals Cr, Fe and Co too low in energy beside many of their compounds, so one that has been made can seem unstable, most of all where that element is among its competing phases.", "r²SCAN can give a metal moments that are too large, or that the real one lacks, and can choose the wrong order."], "caution": "Some of these results are doubtful; see the notes after them.", "values": {"curie_temperature_K": 483, "mean_field_temperature_K": 653, "curie_weiss_temperature_K": 625, "model_keeps_the_order": true, "magnon_bandwidth_meV": 378, "mean_spins_by_hirshfeld_partitioning_μB": {"Cr": 0.47, "Fe": 1.72}, "chief_couplings": [{"pair": "Cr–Fe", "distance_Å": 3.06, "neighbours": 2, "J_meV": 7.3}, {"pair": "Cr–Fe", "distance_Å": 5.34, "neighbours": 8, "J_meV": -1.7}, {"pair": "Cr–Cr", "distance_Å": 3.1, "neighbours": 4, "J_meV": 4.5}, {"pair": "Fe–Fe", "distance_Å": 3.1, "neighbours": 4, "J_meV": 32.8}, {"pair": "Fe–Fe", "distance_Å": 4.38, "neighbours": 4, "J_meV": -3.3}, {"pair": "Fe–Fe", "distance_Å": 6.12, "neighbours": 2, "J_meV": 10.2}, {"pair": "Fe–Fe", "distance_Å": 6.2, "neighbours": 4, "J_meV": 6.8}]}, "structure": {"cell": {"a": 3.098, "c": 6.121}, "sites": [["Nb", "2g", 0, 0, 0.2488], ["Cr", "1c", 0.5, 0.5, 0], ["Fe", "1d", 0.5, 0.5, 0.5]], "relaxed_in": "r²SCAN", "starting_structure": "a calculated one from the Alexandria database"}, "ground_state": {"method": "r²SCAN", "program": "dft", "energy_above_hull_meV_per_atom": 113, "magnetic_order": "ferromagnetic"}, "notes_on_the_results": {"notes": ["In this calculation it is a metal. The moment on Nb (0.50 μB) counts as induced, and not as a spin. Induced moments are by Hirshfeld's partitioning. The spins of Cr and Fe are given the atoms' own moments, by Hirshfeld's partitioning, since the DFT code's figure for the moment that turns with each is much smaller, or of the other sign. The magnons depend on that choice, and are rough.", "All of one atom's couplings add up to: Cr +39.6, Fe +173 meV. The model fades them out between 12 and 24 Å, and each sum is of the faded ones, though the chief couplings are given whole.", "In the model this order is stable against every small turn, so no spiral, canting or other order lies lower.", "Pairs with the small moments of Cr carry 34% of the couplings. Such moments change their size as they turn, which the model leaves out, so the temperatures are rough. Couplings that oppose this order cancel 31% of those that favour it. The Monte Carlo's figure is sensitive to errors in that share.", "The magnons are from linear spin-wave theory without anisotropy, and the stiffness D of ħω = Dq² is 1540 meV Å², the geometric mean of three principal values that run from 1400 to 1800. That is an exchange stiffness A of 12 pJ/m. The stiffness is for the crystal's own net moment, which is 0.54 times the sum of the model's spins. But the long waves depend too much on distant couplings for that to be given as a value. The higher magnons would be broadened by the electrons' spin flips.", "The response is on a k-mesh of 1,600 points, with a smearing of 0.1 eV.", "A metal's distant couplings converge slowly. In our test on 142 metals of up to 16 atoms, by the force theorem, a k-mesh 1.5 times as fine, with the couplings faded out by 36 Å, changed the mean-field temperature by a median 1%. It changed those stiffnesses and magnon speeds that we would give as values by a median 3%, and one in ten by over 14%, and it reversed the order's stability against small turns in 9 of the metals."]}, "run_times": {"this_property": ["r²SCAN single point (4 atoms, 216 k-points, spin-polarised, light settings): 11 s on 4 vCPUs (Intel Xeon).", "r²SCAN single point with exchange couplings (4 atoms, 1,600 k-points, spin-polarised): 8.5 min on 4 vCPUs (Intel Xeon).", "UppASD, classical Heisenberg Monte Carlo temperature scan with the model's ground state and spin waves (2 spins and 1,934 couplings per cell, supercells of some thousands of spins): 6.5 min on 4 vCPUs (AMD EPYC).", "Together these used 61 vCPU-minutes."]}}